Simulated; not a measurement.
{"formula": "LaPdGa6", "space_group": "P4/mmm", "property": "plasma frequency and Fermi velocity", "method": {"name": "r²SCAN", "program": "The DFT code and BoltzTraP2 26.3.1", "known_error": "In our tests on 28 metals, its plasma frequencies missed the measured ones by 13% in the median and were mostly too high, most of all in the magnets Fe and FeSn, at 1.7 and 2.6 times the measured."}, "notes": ["BoltzTraP2 interpolated the bands from 2156 irreducible k-points. The sums over the Fermi surface are at 300 K, without spin–orbit coupling. The plasma frequency is Drude's, unscreened. All electrons are taken to have one mean free path λ, which isn't calculated. Correlations that make electrons heavier are left out."], "structure": {"cell": {"a": 4.402, "c": 7.842}, "sites": [["La", "1a", 0, 0, 0], ["Pd", "1b", 0, 0, 0.5], ["Ga", "2h", 0.5, 0.5, 0.1544], ["Ga", "4i", 0, 0.5, 0.3297]], "relaxed_in": "r²SCAN", "starting_structure": "a calculated one from the Materials Project"}, "values": {"plasma_frequency_eV": 4.68, "rms_fermi_velocity_1e5_m_per_s": 7.37, "resistivity_times_mean_free_path_1e-16_ohm_m2": 17.7, "lowest_plasma_frequency_eV": 3.44, "highest_plasma_frequency_eV": 5.19, "resistivity_times_mean_free_path_along_best_axis_1e-16_ohm_m2": 14.6, "resistivity_times_mean_free_path_along_worst_axis_1e-16_ohm_m2": 30.8}, "ground_state": {"method": "r²SCAN", "program": "dft", "energy_above_hull_meV_per_atom": 0, "magnetic_order": "none"}, "notes_on_the_results": {"notes": ["The plasma frequency is 5.19 eV in the ab plane and 3.44 along c, with a root mean square of 4.68.", "The resistivity times λ is 14.6 × 10⁻¹⁶ Ω m² in the ab plane and 30.8 along c, with a harmonic mean of 17.7."]}, "run_times": {"this_property": ["r²SCAN single point with band energies, 2 runs (8 atoms, 294 k-points): 9 s (bands at 60 k-points) and 12 s (bands at 147 k-points) on 4 vCPUs (AMD EPYC).", "r²SCAN single point with band energies, 7 runs (8 atoms, 294 k-points): from 10 s (bands at 320 k-points) to 63 s (bands at 2,156 k-points) on 16 vCPUs, summing to 2.5 min.", "BoltzTraP2, band interpolation and Boltzmann transport, 5 runs (8 atoms, 4 bands): from 7 s (147 irreducible k-points) to 35 s (2,156 irreducible k-points) on 4 vCPUs (AMD EPYC), summing to 68 s.", "Together these used 46 vCPU-minutes."]}}